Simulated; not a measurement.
{"formula": "C17H18O2", "space_group": "P2_1", "property": "electric field gradients and quadrupole couplings", "method": {"name": "r²SCAN+rVV10", "program": "dft", "known_error": "In our tests on 74 crystals, 83 quadrupole couplings of various elements lay typically 10% from the measured ones, and within 25% four times in five, though small ones can be far off."}, "notes": ["The gradients are for atoms at rest. Vzz is the tensor's principal value of largest size. A coupling is the size of eQVzz/h, for the isotope's tabulated quadrupole moment Q (Stone, IAEA, INDC(NDS)-0833, 2021). A site's number counts its element's sites in the structure's order.", "Our tests had no ²H. Where water or a CH₃, NH₃ or NH₄ group turns, a measured coupling is an average, and can be far smaller.", "The remaining notes are on the crystal's structure and ground state.", "In a crystal of molecules, the gap in r²SCAN+rVV10 was typically 35 to 45% narrower than by G₀W₀ in our tests."], "caution": "Some of these results are doubtful; see the notes after them.", "structure": {"cell": {"a": 6.34, "b": 10.14, "c": 10.609, "beta": 103.83}, "sites": [["C", "2a", -0.0049, 0, 0.1301], ["C", "2a", 0.0034, 0.0309, 0.2657], ["C", "2a", 0.1656, 0.1018, 0.3392], ["C", "2a", 0.1775, 0.0531, 0.0758], ["C", "2a", 0.2274, 0.671, 0.3012], ["C", "2a", 0.2589, 0.9475, 0.6281], ["C", "2a", 0.2897, 0.6897, 0.4348], ["C", "2a", 0.281, 0.178, 0.1436], ["C", "2a", 0.3544, 0.7205, 0.2219], ["C", "2a", 0.3559, 0.8235, 0.6925], ["C", "2a", 0.3505, 0.1547, 0.2904], ["C", "2a", 0.3946, 0.3085, 0.5893], ["C", "2a", 0.4248, 0.8474, 0.8398], ["C", "2a", 0.4521, 0.2798, 0.3631], ["C", "2a", 0.4552, 0.2886, 0.723], ["C", "2a", 0.4786, 0.7596, 0.4914], ["C", "2a", 0.4711, 0.2238, 0.0905], ["H", "2a", 0.127, 0.4928, 0.6946], ["H", "2a", 0.0797, 0.6167, 0.2603], ["H", "2a", 0.1163, 0.0681, 0.9714], ["H", "2a", 0.1585, 0.2569, 0.1266], ["H", "2a", 0.1639, 0.1209, 0.4396], ["H", "2a", 0.188, 0.6485, 0.4937], ["H", "2a", 0.2293, 0.7478, 0.6744], ["H", "2a", 0.2462, 0.3617, 0.5456], ["H", "2a", 0.2811, 0.8753, 0.8738], ["H", "2a", 0.3057, 0.7051, 0.1177], ["H", "2a", 0.3015, 0.9752, 0.0883], ["H", "2a", 0.3282, 0.3578, 0.3437], ["H", "2a", 0.378, 1.0235, 0.6145], ["H", "2a", 0.3542, 0.3267, 0.7843], ["H", "2a", 0.4088, 0.6441, 0.8983], ["H", "2a", 0.4133, 0.2441, -0.0131], ["H", "2a", 0.4597, 0.4294, 0.1385], ["H", "2a", 0.478, 0.078, 0.3089], ["O", "2a", 0.0654, 0.969, 0.5946], ["O", "2a", 0.152, 0.4334, 0.936]], "relaxed_in": "r²SCAN+rVV10", "starting_structure": "a measured one from the Crystallography Open Database"}, "values": {"sites": {"C1": {"Vzz_1e21_V_per_m2": 5.06, "asymmetry": 0.18}, "C2": {"Vzz_1e21_V_per_m2": 2.33, "asymmetry": 0.61}, "C3": {"Vzz_1e21_V_per_m2": 4.57, "asymmetry": 0.25}, "C4": {"Vzz_1e21_V_per_m2": -0.41, "asymmetry": 0.37}, "C5": {"Vzz_1e21_V_per_m2": 3.17, "asymmetry": 0.1}, "C6": {"Vzz_1e21_V_per_m2": 5.77, "asymmetry": 0.16}, "C7": {"Vzz_1e21_V_per_m2": 2.95, "asymmetry": 0.07}, "C8": {"Vzz_1e21_V_per_m2": 0.62, "asymmetry": 0.84}, "C9": {"Vzz_1e21_V_per_m2": 2.92, "asymmetry": 0.19}, "C10": {"Vzz_1e21_V_per_m2": -0.49, "asymmetry": 0.85}, "C11": {"Vzz_1e21_V_per_m2": 0.41, "asymmetry": 0.59}, "C12": {"Vzz_1e21_V_per_m2": 2.89, "asymmetry": 0.12}, "C13": {"Vzz_1e21_V_per_m2": 1.02, "asymmetry": 0.63}, "C14": {"Vzz_1e21_V_per_m2": -0.63, "asymmetry": 0.15}, "C15": {"Vzz_1e21_V_per_m2": 3.13, "asymmetry": 0.05}, "C16": {"Vzz_1e21_V_per_m2": 2.83, "asymmetry": 0.36}, "C17": {"Vzz_1e21_V_per_m2": -0.64, "asymmetry": 0.31}, "H1": {"Vzz_1e21_V_per_m2": 2.89, "asymmetry": 0.06, "isotope": "2H", "quadrupole_coupling_size_MHz": 0.2, "highest_NQR_line_MHz": 0.153}, "H2": {"Vzz_1e21_V_per_m2": 2.91, "asymmetry": 0.05, "isotope": "2H", "quadrupole_coupling_size_MHz": 0.201, "highest_NQR_line_MHz": 0.153}, "H3": {"Vzz_1e21_V_per_m2": 2.76, "asymmetry": 0.02, "isotope": "2H", "quadrupole_coupling_size_MHz": 0.191, "highest_NQR_line_MHz": 0.144}, "H4": {"Vzz_1e21_V_per_m2": 2.6, "asymmetry": 0.02, "isotope": "2H", "quadrupole_coupling_size_MHz": 0.18, "highest_NQR_line_MHz": 0.136}, "H5": {"Vzz_1e21_V_per_m2": 2.78, "asymmetry": 0.02, "isotope": "2H", "quadrupole_coupling_size_MHz": 0.192, "highest_NQR_line_MHz": 0.145}, "H6": {"Vzz_1e21_V_per_m2": 2.89, "asymmetry": 0.05, "isotope": "2H", "quadrupole_coupling_size_MHz": 0.2, "highest_NQR_line_MHz": 0.152}, "H7": {"Vzz_1e21_V_per_m2": 2.67, "asymmetry": 0.01, "isotope": "2H", "quadrupole_coupling_size_MHz": 0.185, "highest_NQR_line_MHz": 0.139}, "H8": {"Vzz_1e21_V_per_m2": 2.76, "asymmetry": 0.07, "isotope": "2H", "quadrupole_coupling_size_MHz": 0.191, "highest_NQR_line_MHz": 0.146}, "H9": {"Vzz_1e21_V_per_m2": 2.74, "asymmetry": 0.03, "isotope": "2H", "quadrupole_coupling_size_MHz": 0.19, "highest_NQR_line_MHz": 0.144}, "H10": {"Vzz_1e21_V_per_m2": 2.89, "asymmetry": 0.06, "isotope": "2H", "quadrupole_coupling_size_MHz": 0.2, "highest_NQR_line_MHz": 0.153}, "H11": {"Vzz_1e21_V_per_m2": 2.66, "asymmetry": 0.02, "isotope": "2H", "quadrupole_coupling_size_MHz": 0.184, "highest_NQR_line_MHz": 0.139}, "H12": {"Vzz_1e21_V_per_m2": 2.57, "asymmetry": 0.01, "isotope": "2H", "quadrupole_coupling_size_MHz": 0.178, "highest_NQR_line_MHz": 0.134}, "H13": {"Vzz_1e21_V_per_m2": 2.36, "asymmetry": 0.03, "isotope": "2H", "quadrupole_coupling_size_MHz": 0.163, "highest_NQR_line_MHz": 0.124}, "H14": {"Vzz_1e21_V_per_m2": 2.74, "asymmetry": 0.07, "isotope": "2H", "quadrupole_coupling_size_MHz": 0.189, "highest_NQR_line_MHz": 0.145}, "H15": {"Vzz_1e21_V_per_m2": 2.67, "asymmetry": 0.03, "isotope": "2H", "quadrupole_coupling_size_MHz": 0.184, "highest_NQR_line_MHz": 0.14}, "H16": {"Vzz_1e21_V_per_m2": 2.78, "asymmetry": 0.04, "isotope": "2H", "quadrupole_coupling_size_MHz": 0.192, "highest_NQR_line_MHz": 0.146}, "H17": {"Vzz_1e21_V_per_m2": 2.67, "asymmetry": 0.01, "isotope": "2H", "quadrupole_coupling_size_MHz": 0.185, "highest_NQR_line_MHz": 0.139}, "H18": {"Vzz_1e21_V_per_m2": 2.57, "asymmetry": 0.01, "isotope": "2H", "quadrupole_coupling_size_MHz": 0.177, "highest_NQR_line_MHz": 0.134}, "O1": {"Vzz_1e21_V_per_m2": -18.4, "asymmetry": 0.42, "Vzz_axis": "at 89° to its shortest bond (to C)", "isotope": "17O", "quadrupole_coupling_size_MHz": 11.4, "highest_NQR_line_MHz": 3.31}, "O2": {"Vzz_1e21_V_per_m2": -17.9, "asymmetry": 0.26, "Vzz_axis": "at 90° to its shortest bond (to C)", "isotope": "17O", "quadrupole_coupling_size_MHz": 11.1, "highest_NQR_line_MHz": 3.28}}}, "ground_state": {"method": "r²SCAN+rVV10", "program": "dft", "energy_above_hull_meV_per_atom": 165, "magnetic_order": "none"}, "notes_on_the_results": {"notes": ["By Löwdin's projections, O1's p orbital along the axis of Vzz holds 1.85 electrons, and the two across it 1.43 each on average; O2's p orbital along the axis of Vzz holds 1.86 electrons, and the two across it 1.44 each on average. These counts move charge from anions to cations, so they compare only between sites with like neighbours, and to about 0.03 electron. In our tests such counts followed large changes of a gradient, but not always those of about 10%.", "Where the asymmetry is near 1, Vzz's sign and axis say little.", "The remaining notes are on the crystal's structure and ground state.", "Its volume ends 6% smaller and its cell's b ends 8% shorter than in the measured structure from which it began. The calculation leaves out thermal and zero-point expansion."]}, "run_times": {"this_property": ["r²SCAN+rVV10 single point with electric field gradients (74 atoms, 60 k-points): 30 s on 16 vCPUs (AMD EPYC).", "r²SCAN+rVV10 single point (74 atoms, 60 k-points): 58 s on 16 vCPUs (AMD EPYC).", "Together these used 23 vCPU-minutes."]}}